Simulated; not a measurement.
{"formula": "Y3Ni2Cu", "space_group": "P4/mmm", "property": "relaxed structure and formation energy", "method": {"name": "r²SCAN", "program": "dft", "known_error": "On alloys and other crystals with few anions or none in our tests, it missed measured formation enthalpies by 0.05 eV per atom and volumes by 1.5% on average. Its competing phases and elements may have used any of our builds. Put on one zero, their energies agreed within 0.13 meV per atom in nine of ten, but about one magnetic run in fifty ended in another state."}, "notes": ["A learned potential took the relaxation's first steps, and DFT finished it. No distortion of lower symmetry was looked for, except any that an order of spins or orbitals brings, so the crystal may be unstable against one.", "The hull is built from a list of measured and predicted phases of these elements, in the same method. Most of those were relaxed by a learned potential and then loosely by DFT, which in a few left the potential's cell as it was.", "In our tests the cohesive energies of 22 transition metals missed by 0.4 eV per atom on average, and a compound carries its elements' errors in proportion.", "The states at the Fermi level are averaged over about 0.1 eV.", "A label such as Y1 counts that element's sites, in the structure's order.", "The formation energy is relative to hcp Y (ferromagnetic in r²SCAN, unlike the real metal; the moments lower that metal by about 40 meV per Y atom), ferromagnetic fcc Ni and fcc Cu.", "Our list of phases has no other structure of this formula, so none was compared."], "structure": {"cell": {"a": 3.392, "c": 10.249}, "sites": [["Y", "1a", 0, 0, 0], ["Y", "2g", 0, 0, 0.3258], ["Ni", "2h", 0.5, 0.5, 0.1632], ["Cu", "1d", 0.5, 0.5, 0.5]], "relaxed_in": "r²SCAN", "before_relaxation": {"source": "a calculated one from the Alexandria database", "space_group": "P4/mmm", "cell": {"a": 3.43, "c": 10.227}, "sites": [["Y", "1a", 0, 0, 0], ["Y", "2g", 0, 0, 0.3265], ["Ni", "2h", 0.5, 0.5, 0.1645], ["Cu", "1d", 0.5, 0.5, 0.5]]}}, "values": {"formation_energy_eV_per_atom": -0.281, "energy_above_hull_meV_per_atom": 52, "cohesive_energy_eV_per_atom": 4.54, "band_gap_eV": 0.0, "states_at_fermi_level_per_eV_per_atom": 0.65, "unenhanced_sommerfeld_coefficient_mJ_per_K2_per_mol_of_atoms": 1.53, "density_g_per_cm3": 6.3, "volume_Å3_per_atom": 19.66, "magnetic_order": "none", "dimensions_of_bonding": 3, "is_polar": false, "nearest_neighbours_Å": {"Y–Ni": 2.92, "Y–Cu": 2.99}, "neighbours": {"Y1": "8 Ni at 2.92 Å and 6 Y (2 at 3.34 and 4 at 3.39 Å)", "Y2": "4 Ni at 2.92 Å, 4 Cu at 2.99 Å and 6 Y (1 at 3.34, 4 at 3.39 and 1 at 3.57 Å)", "Ni": "8 Y at 2.92 Å, 5 Ni (1 at 3.34 and 4 at 3.39 Å) and 1 Cu at 3.45 Å", "Cu": "8 Y at 2.99 Å, 4 Cu at 3.39 Å and 2 Ni at 3.45 Å"}, "lowest_mixture_of_other_formulas": [{"formula": "YNi", "space_group": "Pnma", "share_of_atoms": 0.556, "formation_energy_eV_per_atom": -0.374, "structure_is_from": "the Materials Project"}, {"formula": "Y4NiCu3", "space_group": "Pm", "share_of_atoms": 0.444, "formation_energy_eV_per_atom": -0.282, "structure_is_by_analogy": true}], "energy_above_that_mixture_meV_per_atom": 52}, "notes_on_the_results": {"notes": ["No lower state came from starting with parallel or opposed spins."]}, "run_times": {"relaxation_and_ground_state": ["The learned potential PET-OMat, first guess at the structure, which DFT may not use (6 atoms): 10 s on 4 vCPUs (AMD EPYC).", "r²SCAN single point, 11 runs: from 9 s (6 atoms, 256 k-points, light settings) to 34 s (12 atoms, 128 k-points, spin-polarised, light settings) on 4 vCPUs (Intel Xeon), summing to 3.6 min.", "r²SCAN relaxation (6 atoms, 324 k-points, 4 steps): 22 s on 4 vCPUs (Intel Xeon).", "r²SCAN relaxation (6 atoms, 726 k-points, 4 steps): 6 s on 16 vCPUs (AMD EPYC).", "r²SCAN single point with band energies (6 atoms, 384 k-points, bands at 196 k-points): 23 s on 4 vCPUs (Intel Xeon).", "Together these used 20 vCPU-minutes."]}}